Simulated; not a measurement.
{"formula": "Gd2Ti2O7", "space_group": "C2/m", "property": "magnetic ground state among collinear orders", "method": {"name": "r²SCAN", "program": "dft", "known_error": "On compounds whose moments are Gd's in our tests, it told rightly whether a magnet has a net moment or is an antiferromagnet in 74 of 88, and gave a net moment to 14 of the 68 antiferromagnets. Its competing phases and elements may have used one too. Put on one zero, their energies agreed within 0.13 meV per atom in nine of ten, but about one magnetic run in fifty ended in another state."}, "notes": ["The moments are spins alone, and a site's is that within a sphere whose radius is about 0.4 of its atom's shortest bond.", "In a wide-gap oxide of Ti, V, Nb, Ta, Mo or W, the gap in r²SCAN is typically 0 to 15% below the measured edge of absorption, by our tests."], "caution": "Some of these results are doubtful; see the notes after them.", "structure": {"cell": {"a": 6.938, "b": 9.421, "c": 5.216, "beta": 101.39}, "sites": [["Gd", "4g", 0, 0.3078, 0], ["Ti", "4i", 0.2406, 0, 0.4067], ["O", "2c", 0, 0, 0.5], ["O", "4i", 0.4159, 0, 0.7219], ["O", "8j", 0.2366, 0.1607, 0.2117]], "relaxed_in": "r²SCAN", "starting_structure": "a calculated one from the Alexandria database"}, "values": {"magnetic_order": "antiferromagnetic", "kind_of_order_is_decided_in_this_method": true, "net_moment_μB_per_formula_unit": 0.0, "site_moments_μB": {"Gd": [6.85, -6.85]}, "list_of_orders": [{"order": "the ground state's order (spins opposed in all of the Gd–Gd pairs at 3.63 Å, none at 5.22 Å and all at 5.77 Å)", "energy_meV_per_magnetic_atom": -2.6}, {"order": "spins opposed in all of the Gd–Gd pairs at 3.63 Å, all at 5.22 Å and none at 5.77 Å", "energy_meV_per_magnetic_atom": -2.6}, {"order": "spins opposed in 2/3 of the Gd–Gd pairs at 3.63 Å, all at 5.22 Å and none at 5.77 Å", "energy_meV_per_magnetic_atom": -1.9}, {"order": "spins opposed in 2/3 of the Gd–Gd pairs at 3.63 Å, none at 5.22 Å and all at 5.77 Å", "energy_meV_per_magnetic_atom": -1.9}, {"order": "parallel spins", "energy_meV_per_magnetic_atom": 0}]}, "ground_state": {"method": "r²SCAN", "program": "dft", "energy_above_hull_meV_per_atom": 44}, "notes_on_the_results": {"notes": ["By their coarse meshes of k-points, the list's energies can be several meV off.", "The crystal lies 44 meV per atom above another structure of this formula, one from the Materials Project in space group Fd-3m.", "Spins are opposed in all of the Gd–Gd pairs at 3.63 Å and in none at 5.22 Å. The spins form alternating (110) layers, 2.1 to 3.4 Å apart.", "This is the lowest state found from 12 collinear starts. The list's distances and energies, per Gd, are from rougher runs with fewer k-points, on the structure relaxed from parallel spins. With the full k-points, and relaxed only where that promised a gain, this state lies 2.6 meV per Gd below parallel spins. Relaxing this order promised next to no gain, so its structure is the one to which the parallel start relaxed. The list leaves out further states, from −1.7 up."]}}